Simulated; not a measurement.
{"formula": "Zn3(AsO4)2·4H2O", "space_group": "P-1", "property": "Seebeck coefficient against doping and temperature", "of": {"carriers": "electrons"}, "method": {"name": "Boltzmann equation at a constant relaxation time, on HSE06's bands with spin–orbit coupling, as our own script fitted them to its levels and r²SCAN's", "program": "The DFT code and BoltzTraP2 26.3.1", "known_error": "In our only tests with gaps over 1 eV in r²SCAN, on three oxides and TiCoSb, whose gaps reach 2.2 eV, it fell short of all 14 measured coefficients, typically by a third."}, "notes": ["BoltzTraP2 interpolated the bands from 280 k-points that symmetry leaves distinct, and misses further points near the edges by about 3 meV.", "Each mass is that of one parabolic band with as many electrons and the same conductivity or Seebeck coefficient.", "The values without an axis are for grains of all orientations side by side. In so low a symmetry the axes are the conductivity's principal ones, which are found anew at each doping and temperature.", "While one sign of carrier conducts, the coefficient depends on how the relaxation time changes with energy, and not on its length. The second set of values has scattering in proportion to the density of states, which in doped crystals missed measurements by more, nearly always falling short, and sometimes had the wrong sign.", "The highest power factor is sought among the dopings of 10¹⁷ to 10²¹ per cm³ that give the coefficient the carriers' own sign, and leave the Fermi level within 0.5 eV of the gap.", "Doping only moves the Fermi level in the static crystal's bands, which is crude at 10²¹ per cm³. Phonon drag and polarons are left out, and whether the crystal can be so doped or so heated isn't calculated.", "The remaining notes are on the crystal's structure and ground state.", "The gap in r²SCAN is typically 20 to 30% too narrow, by our tests."], "caution": "Some of these results are doubtful; see the notes after them.", "structure": {"cell": {"a": 5.412, "b": 5.945, "c": 7.604, "alpha": 92.82, "beta": 94.98, "gamma": 90.96}, "sites": [["Zn", "1a", 0, 0, 0], ["Zn", "2i", 0.3133, 0.2407, 0.3979], ["H", "2i", 0.2462, 0.3949, 0.0312], ["H", "2i", 0.2481, 0.7692, 0.7734], ["H", "2i", 0.264, 0.3005, 0.8342], ["H", "2i", 0.3972, 0.7716, 0.9605], ["As", "2i", 0.164, 0.7391, 0.3696], ["O", "2i", 0.1395, 0.3052, 0.6065], ["O", "2i", 0.1894, 0.9732, 0.2486], ["O", "2i", 0.2291, 0.7617, 0.901], ["O", "2i", 0.2778, 0.5147, 0.2622], ["O", "2i", 0.2747, 0.2587, 0.9583], ["O", "2i", 0.33, 0.8031, 0.5645]], "relaxed_in": "r²SCAN", "starting_structure": "a calculated one from the Materials Project"}, "values": {"net_doping_per_cm3": [1e+18, 1e+19, 1e+20, 1e+21], "seebeck_coefficient_microvolt_per_K": {"300 K": [-385, -196, -60, null], "600 K": [-475, -280, -111, null], "900 K": [-529, -332, -152, null]}, "seebeck_coefficient_with_scattering_by_density_of_states_microvolt_per_K": {"300 K": [-335, -154, -38, null], "600 K": [-426, -233, -76, null], "900 K": [-478, -282, -108, null]}, "seebeck_coefficient_by_axis_microvolt_per_K": {"best conducting": {"300 K": [-385, -196, -61, null], "600 K": [-476, -281, -113, null], "900 K": [-530, -334, -154, null]}, "second": {"300 K": [-385, -196, -61, null], "600 K": [-476, -281, -112, null], "900 K": [-530, -334, -154, null]}, "third": {"300 K": [-384, -195, -59, null], "600 K": [-473, -278, -109, null], "900 K": [-525, -328, -146, null]}}, "conductivity_over_relaxation_time_1e18_per_ohm_m_s": {"300 K": [0.065, 0.64, 6.1, null], "600 K": [0.063, 0.62, 6.0, null], "900 K": [0.061, 0.61, 5.8, null]}, "conductivity_over_relaxation_time_by_axis_1e18_per_ohm_m_s": {"best conducting": {"300 K": [0.07, 0.69, 6.6, null], "600 K": [0.068, 0.68, 6.5, null], "900 K": [0.066, 0.66, 6.4, null]}, "second": {"300 K": [0.066, 0.66, 6.3, null], "600 K": [0.065, 0.65, 6.2, null], "900 K": [0.063, 0.63, 6.1, null]}, "third": {"300 K": [0.058, 0.57, 5.3, null], "600 K": [0.055, 0.55, 5.2, null], "900 K": [0.053, 0.53, 5.0, null]}}, "fermi_level_above_the_conduction_band_bottom_eV": {"300 K": [-0.05, 0.02, 0.17, null], "600 K": [-0.15, -0.03, 0.16, null], "900 K": [-0.28, -0.1, 0.14, null]}, "conductivity_mass_in_electron_masses": {"300 K": [0.44, 0.44, 0.46, null], "600 K": [0.45, 0.45, 0.47, null], "900 K": [0.46, 0.47, 0.48, null]}, "seebeck_mass_in_electron_masses": {"300 K": [0.43, 0.43, 0.44, null], "600 K": [0.43, 0.44, 0.44, null], "900 K": [0.44, 0.44, 0.44, null]}, "highest_power_factor_over_relaxation_time_1e10_W_per_m_K2_s": {"300 K": 2.7, "600 K": 7.6, "900 K": 14}, "doping_at_that_power_factor_per_cm3": {"300 K": 3e+19, "600 K": 7e+19, "900 K": 1e+20}, "seebeck_coefficient_at_that_power_factor_microvolt_per_K": {"300 K": -131, "600 K": -135, "900 K": -136}, "gap_of_these_bands_eV": 5.2}, "ground_state": {"method": "r²SCAN", "program": "dft", "energy_above_hull_meV_per_atom": 0, "magnetic_order": "none"}, "notes_on_the_results": {"notes": ["The bands are r²SCAN's, corrected by a fit to HSE06's own levels at 52 k-points. Near the edges the fit misses a point that is left out of it by about 13 meV, on average.", "The bands have a gap of 5.20 eV, against a gap of 3.82 eV in r²SCAN with spin–orbit coupling.", "Within 0.3 eV of their bottom, the conduction bands have minima at Γ (one valley). Near the valence band's top the fit misses one of HSE06's own levels by 36 meV.", "A null Seebeck coefficient at one doping is where the Fermi level would lie over 0.5 eV beyond the gap, which wasn't calculated."]}, "run_times": {"this_property": ["r²SCAN+SOC single point with band energies, 6 runs (25 atoms, 40 k-points): from 22 s (bands at 10 k-points) to 65 s (bands at 71 k-points) on 16 vCPUs, summing to 4.5 min.", "Gaussian-process model of a hybrid's correction to the bands, 4 runs: 2 to 3 s each on 4 vCPUs (AMD EPYC), summing to 10 s.", "HSE06+SOC single point with band energies, 3 runs (25 atoms, 18 k-points, light settings): from 65 s (bands at 12 k-points) to 3.0 min (bands at 18 k-points) on 16 vCPUs, summing to 5.4 min.", "BoltzTraP2, band interpolation and Boltzmann transport (25 atoms, 13 bands, 280 irreducible k-points): 8 s on 4 vCPUs (AMD EPYC).", "BoltzTraP2, band interpolation and search for valleys (25 atoms, 13 bands, 280 irreducible k-points): 5 s on 4 vCPUs (AMD EPYC).", "Together these used 2.6 vCPU-hours."]}}